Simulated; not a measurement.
{"formula": "CeAu2Ge2", "space_group": "C2/m", "property": "a calculation that gave no result", "of": {"calculation": "quasi-harmonic phonons", "settings": {"functional": "r2SCAN", "axes": true}}, "method": {"name": "quasi-harmonic phonons, for the crystal as relaxed in r²SCAN", "program": "dft"}, "notes": ["The remaining notes are on the crystal's structure and ground state.", "r²SCAN leaves the 4f electron of trivalent Ce at the Fermi level, which can make an insulator a metal. A partly filled 4f shell has several states in r²SCAN, and a calculation can end in one that is up to 0.1 eV per atom above the lowest.", "r²SCAN can give a metal moments that are too large, or that the real one lacks, and can choose the wrong order."], "caution": "The crystal's structure or ground state is in some doubt; see the notes after the results.", "structure": {"cell": {"a": 11.29, "b": 4.457, "c": 4.473, "beta": 113.3}, "sites": [["Ce", "2a", 0, 0, 0], ["Au", "4i", 0.2458, 0, 0.7721], ["Ge", "4i", 0.3823, 0, 0.4115]], "relaxed_in": "r²SCAN", "starting_structure": "a calculated one from the Materials Project"}, "ground_state": {"method": "r²SCAN", "program": "dft", "energy_above_hull_meV_per_atom": 0, "magnetic_order": "antiferromagnetic", "kind_of_order_is_decided_in_this_method": false}, "notes_on_the_results": {"notes": ["The expansion isn't settled, since a deformation that keeps the crystal's symmetry lowers its energy, or costs next to nothing, at rest or under a slight strain. In a magnet that may only mean that small strains put the electrons in another state.", "The remaining notes are on the crystal's structure and ground state.", "The crystal's relaxation began in space group I4/mmm with 5 atoms in the primitive cell, and didn't keep that symmetry.", "The magnetic order is undecided, since the lowest states are too close to rank with confidence."]}, "run_times": {"this_calculation": ["The learned potential PET-OMat, relaxation, and quasi-harmonic phonons in supercells (10-atom unit cell): 78 s on 4 vCPUs (Intel Xeon).", "r²SCAN single point, with its SCF unconverged, 81 runs (20 atoms, 160 k-points, spin-polarised): 7.0 to 71 min each on 16 vCPUs (Intel Xeon), summing to 24 h.", "r²SCAN single point, 43 runs (20 atoms, 160 k-points, spin-polarised): 9.2 min to 2.8 h each on 32 vCPUs, summing to 30 h.", "Together these used 1356 vCPU-hours."]}}